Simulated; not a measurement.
{"molecule": "SiH2Et2", "what": "The cross section and rate for the ionisation of diethylsilane by electrons, with its polarisability, in the gas", "formula": "C4H12Si", "ligands": {"Et": "ethyl"}, "about": "Each species is calculated as one molecule in vacuum, in its lowest form found. Molecules are chosen to fill series, and some have never been made.", "series": ["The ions of MH2Et2, in the gas", "The ions of SiH2X2, in the gas", "The ions of SiHₙEt2, in the gas", "The ions of SiH₄₋ₙEtₙ, in the gas", "The ions of SiH2Etₙ, in the gas"], "method": {"structure": "The lowest form found of the neutral, a singlet, from starts that the learned potential OrbMol-v2 proposed. It was relaxed in ωB97X-D3(BJ), in PySCF.", "cross_section": "The binary-encounter-Bethe (BEB) model of Kim and Rudd (Phys. Rev. A 50, 3954), a formula with no fitted constant, on the binding and kinetic energies of Hartree–Fock orbitals from PySCF 2.15.1. Those are in def2-TZVP. The level with the largest share (98%) of the orbital that ωB97X-D3(BJ)'s ion lacks is moved to ωB97M-V's vertical ionisation energy, as is any that lies above that, and the others keep Hartree–Fock's energies, which are often too deep. The rates depend strongly on those levels, so they're rougher than the peak. It's the total over all the ions that a collision gives, but leaves out excitation followed by autoionisation. Orbitals of like energies are listed together. Atoms beyond Ne have that basis uncontracted, and SBKJC core potentials, after Huo and Kim (Chem. Phys. Lett. 319, 576). Ionisation from those cores is left out.", "on_G₀W₀'s_levels": "The same sum, on ωB97X-D3(BJ)'s orbitals in that basis, with their binding energies from PySCF's G₀W₀ (density-fitted, by analytic continuation), and with no level moved. Each estimates a band of the photoelectron spectrum, without spin–orbit coupling, though beyond about 20 eV a real band often breaks up into satellites. Levels that DFT puts deeper than 40 eV only keep DFT's energies, and are marked so. A level's make-up is Löwdin's, in the free atoms' orbitals.", "dipole_and_polarisability": "ωB97M-V without its VV10 term, in PySCF, with all electrons in x2c-TZVPPall and diffuse functions. The polarisability is the electronic part alone, from the dipole in small static fields."}, "checks_against_measurements": ["On 13 measured peak cross sections of main-group molecules (etchants, CO2 and halides of Si, Ga, Ge and Sn), BEB on Hartree–Fock's levels is off by a mean of 1.54 Å² (20.6%), and it misses the limits that were set beforehand (20% in values, 50% in their differences, and 85% of those with the right sign). Its mean signed error is -9.8%, and its largest is 3.71 Å². Its differences between related molecules are 38% off, and 10 of the 11 that are clearly not zero have the right sign. On those 13, BEB on G₀W₀'s levels is off by 22.7%, and misses the limits too. On 7 more (alcohols, oxides of nitrogen and C2H2), which are too few to judge, the two are off by 12.5% and 20.6%, or 16.1% and 19.5% with a rough value for SiMe4.", "The rates, and the cross sections away from the peak, aren't checked.", "On 240 measured photoelectron bands up to 20 eV, of 50 small closed-shell molecules with no metal (matched in order), G₀W₀ is off by a mean of 0.24 eV (1.6%) and at most 1.0 eV, which passes the limit of 3% that was set beforehand. On 58 measured first bands of closed shells, many with heavy atoms, G₀W₀ is off by a mean of 0.15 eV (1.3%) and at most 0.5 eV, which passes the limit of 3% that was set beforehand. Radicals' aren't checked.", "On 16 measured polarisabilities (of hydrides, halides, three metallocenes and OsO4), ωB97M-V is off by a mean of 0.31 Å³ (3.6%), which passes the limit of 6% that was set beforehand, as do its trends. It had no case like this one, so this counts as unchecked."], "vertical_ionisation_energy_eV": {"ωB97M-V": 10.23, "PBE0-D3(BJ)": 9.93, "r²SCAN-D4": 9.73, "B2GP-PLYP-D3(BJ)": 10.19, "CCSD(T)": 10.37}, "Hartree–Fock_orbitals_[binding_eV,kinetic_eV,electrons]": [[11.2, 29.2, 2, "moved to the ionisation energy"], [11.6, 25.4, 2], [12.3, 18.8, 2], [13.4, 27.4, 4], [13.9, 30.5, 2], [14.2, 28.8, 2], [15.4, 25.1, 4], [16.3, 23.2, 2], [16.7, 22.4, 2], [18.2, 16.8, 2], [22.9, 31.8, 4], [27.7, 33.5, 4], [305.2, 435.9, 8]], "BEB_cross_section_Å²": {"12 eV": 0.275, "15 eV": 1.61, "20 eV": 5.07, "30 eV": 10.2, "50 eV": 14.2, "70 eV": 14.9, "100 eV": 14.4, "200 eV": 11.2, "500 eV": 6.43, "1000 eV": 3.87}, "its_peak": {"eV": 71, "Å²": 14.9}, "BEB_rate_coefficient_for_Maxwellian_electrons_m³_per_s": {"kT = 2 eV": {"value": 2.4e-16, "with_the_methods'_highest_and_lowest_ionisation_energies": [2.3e-16, 2.8e-16]}, "kT = 3 eV": {"value": 2.3e-15, "with_the_methods'_highest_and_lowest_ionisation_energies": [2.3e-15, 2.6e-15]}, "kT = 5 eV": {"value": 1.7e-14, "with_the_methods'_highest_and_lowest_ionisation_energies": [1.7e-14, 1.8e-14]}, "kT = 10 eV": {"value": 9.9e-14, "with_the_methods'_highest_and_lowest_ionisation_energies": [9.9e-14, 1e-13]}}, "on_G₀W₀'s_levels": {"G₀W₀_levels_[binding_eV,kinetic_eV,electrons,make-up]": [[10.6, 29.7, 2, "62% C 2p"], [11.0, 25.8, 2, "44% C 2p, 33% H 1s"], [11.8, 19.3, 2, "58% H 1s, 27% Si 3p"], [12.7, 27.9, 4, "52% C 2p, 45% H 1s"], [13.2, 30.1, 4, "70% C 2p, 24% H 1s"], [14.5, 25.8, 4, "60% C 2p, 32% H 1s"], [15.3, 23.4, 2, "62% C 2p, 29% H 1s"], [15.7, 22.6, 2, "63% C 2p, 30% H 1s"], [16.9, 17.7, 2, "36% C 2p, 31% H 1s"], [20.5, 32.3, 4, "38% C 2s, 34% H 1s"], [24.2, 34.2, 4, "60% C 2s, 28% H 1s"], [279.3, 435.5, 8, "99% C 1s", "DFT's"]], "BEB_cross_section_Å²": {"12 eV": 0.313, "15 eV": 2.04, "20 eV": 5.99, "30 eV": 11.6, "50 eV": 15.7, "70 eV": 16.4, "100 eV": 15.7, "200 eV": 12.1, "500 eV": 6.91, "1000 eV": 4.14}, "its_peak": {"eV": 68, "Å²": 16.4}, "BEB_rate_coefficient_for_Maxwellian_electrons_m³_per_s": {"kT = 2 eV": 2.9e-16, "kT = 3 eV": 2.8e-15, "kT = 5 eV": 2.1e-14, "kT = 10 eV": 1.1e-13}, "agreement": "Its first level, at 10.57 eV, is 3% above ωB97M-V's vertical ionisation energy. Its peak is 10% above that on Hartree–Fock's levels, and its rate at kT = 3 eV is 20% above theirs."}, "in_ωB97M-V": {"dipole_moment_D": 0.8, "mean_polarisability_Å³": 11.7}, "atoms_in_ωB97X-D3(BJ)_Å": "Si 0.000 0.000 0.000; H -0.464 1.313 -0.538; H 0.199 -0.926 -1.154; C 1.509 1.130 2.139; C 1.630 0.238 0.898; H 1.110 2.125 1.880; H 0.826 0.691 2.885; H 2.481 1.283 2.635; H 2.027 -0.755 1.174; H 2.358 0.664 0.185; C -0.894 -2.030 1.791; C -1.311 -0.705 1.142; H -1.689 -2.444 2.433; H -0.654 -2.791 1.030; H 0.003 -1.906 2.419; H -2.241 -0.835 0.561; H -1.544 0.047 1.916", "run_times": ["ωB97X-D3(BJ) relaxations of a neutral species, with its vibrations, and its single points in four functionals and with spin–orbit coupling, and its ions at that structure, its Hartree–Fock orbitals and its dipole in small fields, in PySCF (17 atoms): 498 s on 4 vCPUs (AMD EPYC).", "ωB97X-D3(BJ) single points of a neutral and its cation, with the neutral's Hartree–Fock orbitals and G0W0 levels, in PySCF (17 atoms): 47 s on 4 vCPUs (AMD EPYC)."]}